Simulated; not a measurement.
{"property": "hyperfine couplings of a paramagnetic defect, as ESR and ENDOR would see them", "host": "α-Al₂O₃", "formula": "Al2O3", "defect": "C on a site of Al next to Zr on a site of Al", "symbol": "C_Al–Zr_Al", "charge": -1, "spin_S": "1/2", "method": "Every coupling is calculated by DFT, and not measured, in the plane-wave PAW program VASP 6.6.1 (a patched build), with the tensors as in Szász, Hornos, Marsman and Gali (Phys. Rev. B 88, 075202). Each is under its method's name: the screened hybrid HSE06; DD-PBE0, an unscreened hybrid with a share of 1/ε∞ = 0.322 of exact exchange (with ε∞ from r²SCAN in our DFT code); the meta-GGA r²SCAN; or the GGA PBEsol. With less exact exchange a trapped carrier tends to spread further. The cell has 190 sites, on r²SCAN's lattice from our DFT code, with the Γ point alone, a cutoff of 400 eV and the PAW files Al_GW, C, O and Zr_sv_GW. The starting structure and the spin came from an earlier search over sites, shapes and spins, in r²SCAN and HSE06 in our DFT code. HSE06 relaxed it at that spin, aiming at forces under 0.05 eV/Å. Each method was then made self-consistent at that one structure and spin, from HSE06's orbitals. The contact term includes VASP's perturbative term for the core's polarisation at C and O, which VASP finds with a GGA's potential in every method. It leaves out the frozen core's polarisation at Al and Zr. The calculation is scalar-relativistic, with no spin–orbit coupling, and so has no g shift and no orbital term. It has no vibrations either. Nuclear spins, moments and abundances are from EasySpin's table, after Stone (IAEA INDC(NDS)-0658 and 0650).", "lab_check": "For nuclei other than transition-metal guests' own, the method passed its check against 73 measured couplings of 45 centres: HSE06's median error in a coupling's size was 7%, with 65 within 30%. DD-PBE0's was 7%, r²SCAN's 10% and PBEsol's 19%. HSE06's median error in 16 measured quadrupole couplings' sizes was 8%, and 58 of 71 centres had the point group of their source's model. Signs weren't checked, and many of the measured values were read from abstracts or from others' tables. Another 8 measured centres have no finished calculation.", "known_error": "In tests in HSE06 on a few centres, the largest coupling of the atom with the most spin changed by up to 7% in a cell twice as large (5 centres, in SiC, AlN, Si₃N₄ and HfO₂), by up to 3% with a higher cutoff and finer grids (9 centres), and by under 1% when relaxed further (10). In the first two of those tests, weaker couplings changed by up to 11% and 6%. All of those were at the Γ point. For five more centres in smaller cells of InGaZnO₄, In₂O₃ and ZnO, three of them at a mean-value point, the higher cutoff and finer grids changed none by over 4%. In narrower gaps the spin reaches further, and the errors are larger: for Se⁺ in Si, in PBEsol, 512 sites on a mesh changed the nearest Si's coupling by about 20%, and a weaker one by over a factor of two. Each PAW file was tested on a few small radicals or free ions, against all-electron X2C in PySCF in the same functional, with the coupling's operator by our own code. Each isotope below has VASP's error in a for the worst test with s-like spin, and for the worst with pure p or d spin, whose a comes from polarisation alone, where there was such a test. Those errors are percentages of the all-electron HSE06 value, and a positive one lies on the side away from zero. With p or d spin, much of r²SCAN's and PBEsol's difference from HSE06 in a is this error in the core's treatment, so b and the atoms' spins compare the functionals more fairly. The field gradients weren't tested in that way. Quadrupole couplings of B, Zn, Ga, Ge and In may be somewhat off. Searching 61 defects again, with three times the random moves, found a lower state at 7 of their 183 stable charges (4%).", "definitions": "Couplings are for H = S·A·I, with the state's whole spin S, and include the sign of the isotope's magnetic moment. The isotropic part a is the contact term. The axial part b is half of the dipolar principal value of largest size, so an axial tensor has a + 2b along its axis and a − b across it. At g = 2, 28.0 MHz splits a line by 1 mT. Vzz is the electric field gradient's principal value of largest size, and η is |Vxx − Vyy|/|Vzz|. In the methods other than HSE06, b and Vzz are from the principal values whose axes lie nearest to HSE06's. An atom's spin is the net spin, in electrons, of all the space that is nearer to it than to any other atom, so a vacancy's is shared among its neighbours. The parts by angular momentum are those within its PAW sphere, which misses much of a diffuse orbital and can take in some of a neighbour's. Places are in Å from the defect's middle. They and the axes are in the Cartesian frame of the primitive cell below. A small v is a vacancy.", "notes": ["In the search this charge was never the lowest, at any Fermi level in the gap, so it would be seen only out of equilibrium, as after light or irradiation.", "The quadrupole coupling of Al may be somewhat too small, through its PAW file.", "A small a of Zr is rough, and wasn't used in finding the point group. The couplings were calculated with VASP's fine grid doubled. "], "structure_in_HSE06": {"in_words": "One C lies 0.74 Å from a 6-fold site of Al, with 1 O at 1.28 Å and 1 Zr at 2.24 Å. One Zr lies 0.43 Å from a 6-fold site of Al, with 7 O at 1.91 to 2.82 Å and 1 C at 2.24 Å. Those two atoms are 2.24 Å apart.", "atoms_as_element_x_y_z_spin": ["C 0.31 -1.01 0.38 0.69", "Zr -0.31 1.01 -0.38 0.08", "O 1.38 -1.30 1.01 0.08", "O 0.61 -0.02 -1.71 0.00", "O -1.17 0.29 1.27 0.00", "O -2.09 1.54 -1.27 0.01", "O 1.24 1.47 1.00 0.01", "O 0.68 2.81 -1.26 0.00", "O -1.06 2.75 0.99 0.00", "O 0.54 -2.65 -1.43 0.03", "O -1.32 -2.79 0.99 0.04"]}, "spin_on_all_atoms_by_element": {"HSE06": {"Al": 0.02, "C": 0.69, "O": 0.2, "Zr": 0.08}, "DD-PBE0": {"Al": 0.02, "C": 0.7, "O": 0.2, "Zr": 0.08}, "r²SCAN": {"Al": 0.02, "C": 0.68, "O": 0.21, "Zr": 0.09}, "PBEsol": {"Al": 0.03, "C": 0.64, "O": 0.23, "Zr": 0.1}}, "isotopes": {"¹³C": {"I": "1/2", "γ/2π_MHz/T": 10.708, "natural_abundance_percent": 1.07, "tests_on_radicals": {"with s-like spin": {"all_electron_a_in_HSE06_MHz": 288, "VASP's_error_percent": {"HSE06": 1, "r²SCAN": 9, "PBEsol": 5}}, "with pure p spin": {"all_electron_a_in_HSE06_MHz": 83.2, "VASP's_error_percent": {"HSE06": 5, "r²SCAN": 40, "PBEsol": 19}}, "VASP's_error_in_b_in_HSE06_percent": 3}}, "⁹¹Zr": {"I": "5/2", "γ/2π_MHz/T": -3.975, "Q_barn": -0.176, "natural_abundance_percent": 11.22, "tests_on_radicals": {"with pure d spin": {"all_electron_a_in_HSE06_MHz": 241, "VASP's_error_percent": {"HSE06": 16, "r²SCAN": 58}}, "with s-like spin": {"all_electron_a_in_HSE06_MHz": -255, "VASP's_error_percent": {"HSE06": -12, "r²SCAN": -9, "PBEsol": -10}}, "VASP's_error_in_b_in_HSE06_percent": 0}}, "²⁷Al": {"I": "5/2", "γ/2π_MHz/T": 11.103, "Q_barn": 0.1466, "natural_abundance_percent": 100.0, "tests_on_radicals": {"with s-like spin": {"all_electron_a_in_HSE06_MHz": 640, "VASP's_error_percent": {"HSE06": -1, "r²SCAN": -5, "PBEsol": 0}}, "with pure p spin": {"all_electron_a_in_HSE06_MHz": -118, "VASP's_error_percent": {"HSE06": 4, "r²SCAN": 11, "PBEsol": -4}}, "VASP's_error_in_b_in_HSE06_percent": 0}}, "¹⁷O": {"I": "5/2", "γ/2π_MHz/T": -5.774, "Q_barn": -0.0256, "natural_abundance_percent": 0.038, "tests_on_radicals": {"with s-like spin": {"all_electron_a_in_HSE06_MHz": -275, "VASP's_error_percent": {"HSE06": 3, "r²SCAN": 15, "PBEsol": 6}}, "with pure p spin": {"all_electron_a_in_HSE06_MHz": -58.8, "VASP's_error_percent": {"HSE06": 5, "r²SCAN": 69, "PBEsol": 19}}, "VASP's_error_in_b_in_HSE06_percent": 2}}}, "about_the_shells": "No symmetry was imposed on the runs. The approximate point group has those of the crystal's operations that keep the nearby atoms within 0.07 Å (0.2 Å in a flexible network, if its bonds match), and the main spins and their couplings within 15%, in HSE06 or on a mesh if one was run. Spins and tensors are averaged over it, since the supercell and its k-point often have less symmetry than the defect. Where they split like nuclei by more than that, the group found is too low. A shell is the nuclei of one element that lie about as far from the defect's middle and whose principal values match within about 5% of the largest, by symmetry or by chance. Its values are their mean, and its place, neighbours and axis are those of one of them. Only the defect's own atoms, those with the most spin and the most strongly coupled are given, and none that lies nearly as close to the defect's image in the next cell. The values are for one frozen structure, whose spin can be gathered on fewer atoms than ESR finds. A real centre that hops or tunnels between like distortions shows their average, and one on another of the host's sites may differ.", "approximate_point_group": "C1", "shells": [{"nucleus": "¹³C", "count": 1, "role": "the defect's own and the one with the most spin in HSE06", "place_Å": "0.31 -1.01 0.38", "neighbours": "1 O at 1.28 Å and 1 Zr at 2.24 Å", "spin_on_each_atom": {"HSE06": 0.689, "DD-PBE0": 0.701, "r²SCAN": 0.681, "PBEsol": 0.638}, "spin_in_its_sphere_in_HSE06": {"s": 0.038, "p": 0.394}, "isotropic_a_MHz": {"HSE06": 189, "DD-PBE0": 196, "r²SCAN": 246, "PBEsol": 177}, "core's_part_of_a_in_HSE06_MHz": -87.0, "axial_b_MHz": {"HSE06": 79.7, "DD-PBE0": 81.3, "r²SCAN": 81.6, "PBEsol": 70.8}, "principal_values_in_HSE06_MHz": [349, 114, 106], "axis_of_b_in_HSE06": "0.41 0.91 0.08"}, {"nucleus": "⁹¹Zr", "count": 1, "role": "the defect's own", "place_Å": "-0.31 1.01 -0.38", "from_the_nearest_atom_with_the_most_spin_Å": 2.24, "neighbours": "7 O at 1.91 to 2.82 Å and 1 C at 2.24 Å", "spin_on_each_atom": {"HSE06": 0.082, "DD-PBE0": 0.078, "r²SCAN": 0.086, "PBEsol": 0.098}, "spin_in_its_sphere_in_HSE06": {"s": 0.01, "p": 0.003, "d": 0.063, "f": 0.001}, "isotropic_a_MHz": {"HSE06": -19.7, "DD-PBE0": -20.1, "r²SCAN": -17.1}, "axial_b_MHz": {"HSE06": -7.91, "DD-PBE0": -7.79, "r²SCAN": -7.56, "PBEsol": -8.37}, "principal_values_in_HSE06_MHz": [-35.5, -13.0, -10.7], "axis_of_b_in_HSE06": "-0.57 0.71 -0.41", "quadrupole_coupling_eQVzz/h_MHz": {"HSE06": -64.2, "DD-PBE0": -64.4, "r²SCAN": -63.0, "PBEsol": -64.2}, "η_in_HSE06": 0.43}, {"nucleus": "²⁷Al", "count": 1, "place_Å": "2.17 0.19 1.89", "from_the_nearest_atom_with_the_most_spin_Å": 2.68, "neighbours": "6 O at 1.81 to 1.97 Å", "spin_on_each_atom": {"HSE06": 0.013, "DD-PBE0": 0.013, "r²SCAN": 0.013, "PBEsol": 0.015}, "spin_in_its_sphere_in_HSE06": {"s": 0.006, "p": 0.005, "d": 0.002}, "isotropic_a_MHz": {"HSE06": 59.6, "DD-PBE0": 57.0, "r²SCAN": 62.2, "PBEsol": 72.5}, "axial_b_MHz": {"HSE06": 2.92, "DD-PBE0": 2.89, "r²SCAN": 2.87, "PBEsol": 2.98}, "principal_values_in_HSE06_MHz": [65.5, 56.9, 56.5], "axis_of_b_in_HSE06": "0.44 0.67 0.60", "quadrupole_coupling_eQVzz/h_MHz": {"HSE06": -2.91, "DD-PBE0": -2.92, "r²SCAN": -2.8, "PBEsol": -2.87}, "η_in_HSE06": 0.43}, {"nucleus": "¹⁷O", "count": 1, "place_Å": "-1.32 -2.79 0.99", "from_the_nearest_atom_with_the_most_spin_Å": 2.49, "neighbours": "3 Al at 1.76 to 1.84 Å", "spin_on_each_atom": {"HSE06": 0.045, "DD-PBE0": 0.044, "r²SCAN": 0.046, "PBEsol": 0.052}, "spin_in_its_sphere_in_HSE06": {"s": 0.005, "p": 0.033}, "isotropic_a_MHz": {"HSE06": -40.4, "DD-PBE0": -40.9, "r²SCAN": -43.5, "PBEsol": -39.2}, "core's_part_of_a_in_HSE06_MHz": 5.13, "axial_b_MHz": {"HSE06": -7.22, "DD-PBE0": -7.06, "r²SCAN": -7.67, "PBEsol": -8.03}, "principal_values_in_HSE06_MHz": [-54.8, -33.2, -33.2], "axis_of_b_in_HSE06": "0.66 0.72 -0.22", "quadrupole_coupling_eQVzz/h_MHz": {"HSE06": 2.61, "DD-PBE0": 2.68, "r²SCAN": 2.44, "PBEsol": 2.21}, "η_in_HSE06": 0.69}, {"nucleus": "¹⁷O", "count": 1, "place_Å": "1.38 -1.30 1.01", "from_the_nearest_atom_with_the_most_spin_Å": 1.28, "neighbours": "1 C at 1.28 Å and 3 Al at 1.90 to 2.23 Å", "spin_on_each_atom": {"HSE06": 0.082, "DD-PBE0": 0.081, "r²SCAN": 0.082, "PBEsol": 0.081}, "spin_in_its_sphere_in_HSE06": {"s": 0.001, "p": 0.047}, "isotropic_a_MHz": {"HSE06": -9.51, "DD-PBE0": -10.6, "r²SCAN": -18.8, "PBEsol": -2.15}, "core's_part_of_a_in_HSE06_MHz": 9.82, "axial_b_MHz": {"HSE06": -15.7, "DD-PBE0": -15.9, "r²SCAN": -14.7, "PBEsol": -14.8}, "principal_values_in_HSE06_MHz": [-40.8, 9.24, 3.05], "axis_of_b_in_HSE06": "0.44 0.89 0.07", "quadrupole_coupling_eQVzz/h_MHz": {"HSE06": -4.16, "DD-PBE0": -4.25, "r²SCAN": -4.16, "PBEsol": -3.77}, "η_in_HSE06": 0.92}, {"nucleus": "¹⁷O", "count": 1, "place_Å": "0.54 -2.65 -1.43", "from_the_nearest_atom_with_the_most_spin_Å": 2.45, "neighbours": "3 Al at 1.77 to 1.88 Å", "spin_on_each_atom": {"HSE06": 0.029, "DD-PBE0": 0.029, "r²SCAN": 0.03, "PBEsol": 0.034}, "spin_in_its_sphere_in_HSE06": {"s": 0.003, "p": 0.022}, "isotropic_a_MHz": {"HSE06": -23.8, "DD-PBE0": -24.1, "r²SCAN": -25.4, "PBEsol": -23.5}, "core's_part_of_a_in_HSE06_MHz": 3.49, "axial_b_MHz": {"HSE06": -4.99, "DD-PBE0": -4.9, "r²SCAN": -5.19, "PBEsol": -5.4}, "principal_values_in_HSE06_MHz": [-33.8, -18.9, -18.8], "axis_of_b_in_HSE06": "-0.26 0.55 0.79", "quadrupole_coupling_eQVzz/h_MHz": {"HSE06": 3.34, "DD-PBE0": 3.38, "r²SCAN": 3.13, "PBEsol": 3.0}, "η_in_HSE06": 0.7}, {"nucleus": "²⁷Al", "count": 1, "place_Å": "2.11 -2.73 2.27", "from_the_nearest_atom_with_the_most_spin_Å": 3.13, "neighbours": "6 O at 1.81 to 2.04 Å", "spin_on_each_atom": {"HSE06": 0.007, "DD-PBE0": 0.006, "r²SCAN": 0.007, "PBEsol": 0.008}, "spin_in_its_sphere_in_HSE06": {"s": 0.002, "p": 0.003, "d": 0.001}, "isotropic_a_MHz": {"HSE06": 17.7, "DD-PBE0": 16.7, "r²SCAN": 18.5, "PBEsol": 22.4}, "axial_b_MHz": {"HSE06": 1.75, "DD-PBE0": 1.72, "r²SCAN": 1.74, "PBEsol": 1.85}, "principal_values_in_HSE06_MHz": [21.2, 16.0, 15.9], "axis_of_b_in_HSE06": "0.48 -0.58 0.66", "quadrupole_coupling_eQVzz/h_MHz": {"HSE06": 3.82, "DD-PBE0": 3.86, "r²SCAN": 3.63, "PBEsol": 3.65}, "η_in_HSE06": 0.65}, {"nucleus": "¹⁷O", "count": 1, "place_Å": "-1.76 -1.21 -1.36", "from_the_nearest_atom_with_the_most_spin_Å": 2.7, "neighbours": "3 Al at 1.78 to 1.92 Å and 1 Zr at 2.82 Å", "spin_on_each_atom": {"HSE06": 0.008, "DD-PBE0": 0.007, "r²SCAN": 0.008, "PBEsol": 0.012}, "spin_in_its_sphere_in_HSE06": {"s": 0.001, "p": 0.006}, "isotropic_a_MHz": {"HSE06": -3.96, "DD-PBE0": -3.68, "r²SCAN": -4.35, "PBEsol": -5.6}, "core's_part_of_a_in_HSE06_MHz": 1.0, "axial_b_MHz": {"HSE06": -1.58, "DD-PBE0": -1.5, "r²SCAN": -1.72, "PBEsol": -2.01}, "principal_values_in_HSE06_MHz": [-7.12, -2.46, -2.29], "axis_of_b_in_HSE06": "0.67 0.24 0.70", "quadrupole_coupling_eQVzz/h_MHz": {"HSE06": 2.55, "DD-PBE0": 2.56, "r²SCAN": 2.43, "PBEsol": 2.35}, "η_in_HSE06": 0.6}], "agreement_between_methods": {"about": "Each is against HSE06. The overlap is 1 − Σ|s − s′|/Σ(|s| + |s′|) over all atoms, and is 1 where their spins are the same. The counts and the mean are over the shells above that have a principal value of 5 MHz or more in HSE06, and the mean is of the changes' sizes, in the principal value whose axis lies nearest to that of HSE06's largest.", "DD-PBE0": {"overlap_of_the_atoms'_spins": 0.99, "shells_with_the_same_sign_of_a": "8 of 8", "same_strongest_shell": true, "mean_change_in_the_largest_principal_value_percent": 3}, "r²SCAN": {"overlap_of_the_atoms'_spins": 0.99, "shells_with_the_same_sign_of_a": "8 of 8", "same_strongest_shell": true, "mean_change_in_the_largest_principal_value_percent": 9}, "PBEsol": {"overlap_of_the_atoms'_spins": 0.95, "shells_with_the_same_sign_of_a": "8 of 8", "same_strongest_shell": true, "mean_change_in_the_largest_principal_value_percent": 17}}, "host_crystal": {"space_group": "R-3c", "primitive_cell_Å": ["-4.7596 0.0000 0.0000", "2.3798 -4.1219 0.0000", "-2.3798 1.3740 4.3321"], "supercell_matrix": [[-2, -3, -1], [0, 2, -1], [3, 0, -1]], "nearest_image_Å": 12.7}, "run_times": ["a rough start in PBEsol or PBEsol+U, an HSE06 relaxation, and the couplings in HSE06 and then in the three other methods, in VASP (190 atoms): 6,866 s on 16 vCPUs (Intel Xeon)."]}